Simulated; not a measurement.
{"formula": "MgSc2S4", "space_group": "Fd-3m", "property": "point defect", "of": {"defect": "Zn on Sc's site"}, "method": {"name": "r²SCAN supercell at one k-point, searched from several starting structures in PBEsol, corrected for its size, and set against HSE06's band edges", "program": "VASP 6.6.1, with our DFT code for the band edges and the permittivity, and pydefect 0.10.1 for the correction", "known_error": "Twenty-four acceptors' levels were 0.26 eV from measured ones on average, and mostly too deep; formation energies were 0.5 eV off for Schottky and Frenkel pairs, nearly all in halides, and a like calculation of neutral oxygen vacancies was 0.8 eV off."}, "notes": ["This Zn has no valence electron left to give once the defect's charge is −1, so at +1 the further holes are on the host's atoms, some of which may have formed a new bond. Only the nearest neighbours are listed, so longer bonds may be left out.", "The remaining notes are on the crystal's structure and ground state.", "The gap in r²SCAN is typically 20 to 30% too narrow, by our tests."], "caution": "Some of these results are doubtful; see the notes after them.", "structure": {"origin_choice": 2, "cell": {"a": 10.663}, "sites": [["Mg", "8a", 0.125, 0.125, 0.125], ["Sc", "16d", 0.5, 0.5, 0.5], ["S", "32e", 0.2577, 0.2577, 0.2577]], "relaxed_in": "r²SCAN", "starting_structure": "a measured one from the Crystallography Open Database"}, "values": {"stable_charges": null, "transition_levels": null, "formation_energy_with_fermi_level_at_valence_band_top_eV": null, "formation_energy_with_fermi_level_in_mid_gap_eV": null}, "ground_state": {"method": "r²SCAN", "program": "our DFT code", "energy_above_hull_meV_per_atom": 0, "magnetic_order": "none"}, "notes_on_the_results": {"notes": ["Charges from +3 to −1 were calculated, in a supercell of 56 atoms whose images lie 10.7 Å apart. There, at one mean-value k-point, away from Γ, VASP relaxed 13 defect structures with PBEsol, and then, with r²SCAN, the best at each charge that the defect held. A relaxation stops, often at its first step in the second functional, once it is predicted to gain under 4 meV more in the first or 8 meV in the second, and that gain is counted. One that runs out of steps may have up to 50 meV left. The size correction (after Kumagai and Oba) uses a static permittivity of 13.9.", "The band edges are HSE06's, by our DFT code, 2.6 eV apart. Aligned by the mean electrostatic potential, HSE06's valence-band top lies 0.35 eV below r²SCAN's, and its conduction-band bottom 0.27 eV above r²SCAN's, whose gap is 2.01 eV with the supercell's settings. Unless it is said below, a deep level stays put while those edges move, so its depth changes by that edge's shift.", "The defect's levels aren't settled, since at a charge of +3, +2 and 0 the whole cell rearranged. Started from the same rearrangement, the perfect supercell gains nothing that matters in PBEsol, so the rearrangement is the defect's own, and reaches too far for this cell.", "The study goes on without counting those runs of the defect, so none of the numbers below is settled. That leaves no calculated state at a charge of +3 and +2, though one there may be stable. It may lie far lower, so any formation energy below may be far too high, and any charge beyond those that were calculated is a guess. As the Fermi level rises through the gap, the defect's charge goes from +1 to 0, then −1. (+1/0) isn't settled: it comes out 0.24 eV above the valence-band top and 2.39 eV below the conduction-band bottom, but would move towards the trapped hole's level by as much as that one is too deep. The crossing (+1/−1) doesn't depend on that, and lies 0.40 eV above the valence-band top. (0/−1) lies 0.56 eV above the valence-band top and 2.08 eV below the conduction-band bottom: its hole traps itself on a single S (one with 1 Mg, 2 Sc and 1 Zn neighbours). That comes from the closed shell's own orbital, counted from the band edge, which avoids the self-interaction that spreads such a carrier. This level moves with that edge, so HSE06's shift is no part of its depth. A missing state could only deepen the acceptor level.", "At a charge of −1, it has 6 S at 2.53 to 2.62 Å, where Sc had 6 S at 2.59 Å. At a charge of +1, it has 4 S at 2.30 to 2.33 Å, where Sc had 6 S at 2.59 Å (of which 2 S are now 3.39 to 3.58 Å away), and lies 0.8 Å off the site, and one S atom has moved 2.1 Å off its site. At a charge of 0 the defect has the trapped hole. 61% of its orbital is on one S, with 7% on another S nearby. The first S's bond to Mg, of 2.42 Å, lengthens by 0.04 Å, its 2 bonds to Sc, of 2.56 Å, lengthen by 0.07 Å, and its bond to Zn, of 2.58 Å, lengthens by 0.71 Å. The S moves 0.41 Å relative to those neighbours.", "Formation energy, not settled: 1.18 eV with the Fermi level in mid-gap (1.70 eV at the valence-band top and −0.13 eV at the conduction-band bottom), under the conditions of growth that favour the defect most, with chemical potentials, counted from the elements at 0 K, of −1.96 eV for Zn and −5.54 eV for Sc, in equilibrium with elemental S, solid MgS from the Materials Project and solid ZnS from the Materials Project. Where the energy is below zero, the defect would form until it had moved the Fermi level.", "At a charge of 0 the defect can capture an electron from the conduction-band bottom, which frees 2.08 eV. Its luminescence isn't settled, since its levels aren't, so these numbers are only for information. The atoms then move, by 4.2 amu^½ Å in mass-weighted distance, and give 0.63 eV to phonons, so the emission peaks at 1.44 eV. Of that relaxation, 0.17 eV is the correction for the cell's size, mostly for the ions' polarisation beyond it. The motion and its forces are only those within the cell. By the forces that set off that motion, the phonons' mean energy is 29 meV, and so the Huang–Rhys factor is 22. That makes the band 0.32 eV wide at half its height in the cold, and 0.45 eV at 300 K. The two states' parabolas cross 0.82 eV up, which is the classical barrier to capture without light. Any error in HSE06's gap passes into these energies.", "At a charge of +3, +2, 0 and −1 at least one starting structure didn't settle, or rearranged the whole cell, and is left out.", "These further numbers aren't settled. States at a charge of +3 and +2 aren't counted, since the whole cell rearranged. If they are counted, then by r²SCAN's own states, at +3, +2, +1 and −1, without the trapped one, (+3/−1) lies 0.60 eV above the valence-band top, and the uncounted state at a charge of +2 misses being stable by 0.29 eV."]}, "run_times": {"this_property": ["Our DFT code, r²SCAN single point (14 atoms, 3×3×3 k-mesh): 5 s on 4 vCPUs (AMD EPYC).", "Our DFT code, HSE06 single point (14 atoms, 3×3×3 k-mesh): 14 s on 16 vCPUs (AMD EPYC).", "Our DFT code, r²SCAN single point with band energies (14 atoms, 4×4×4 k-mesh, bands at 4 k-points): 10 s on 4 vCPUs (AMD EPYC).", "Our DFT code, r²SCAN DFPT Γ-point phonons, permittivity and Born charges with their ground state (14 atoms, 4×4×4 k-mesh, further k-points of its own for the field's response): 40 s on 16 vCPUs (AMD EPYC).", "pydefect, finite-size charge corrections, 20 runs: 2 to 5 s each on 4 vCPUs (AMD EPYC), summing to 55 s.", "Its runs, timed or not, include those on the perfect crystal, and any on an element, but not those behind its hull of competing phases."]}}